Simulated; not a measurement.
{"formula": "Li3RhPa2Se6", "space_group": "C2/m", "property": "magnetic ground state among collinear orders", "method": {"name": "r²SCAN", "program": "dft", "known_error": "On compounds of Ce, Yb and the actinides in our tests, it told rightly whether a magnet has a net moment or is an antiferromagnet in 29 of 41, and gave moments to 30 of 43 that have no magnetic order. Its competing phases and elements may have used any of our builds. Put on one zero, their energies agreed within 0.13 meV per atom in nine of ten, but about one magnetic run in fifty ended in another state."}, "notes": ["The moments are spins alone, and a site's is that within a sphere whose radius is about 0.4 of its atom's shortest bond.", "A label such as Se2 counts that element's sites, in the structure's order.", "The values with spin–orbit coupling rest on a further run, with no atom moved and the spins started along c. All the others leave it out.", "The polarisation is averaged over about 0.1 eV.", "Few compounds of Pa have been made, so a missing competing phase is likelier than usual.", "A partly filled 5f shell has several states in r²SCAN, and a calculation can end in one that is up to 0.1 eV per atom above the lowest, with another gap and another ranking of the magnetic orders.", "The moments on protactinium are the spins alone, without the orbital moment, which opposes the spin and is usually as large or larger. The real moments on protactinium, and their order, may be quite different, or they may vanish.", "r²SCAN can give a metal moments that are too large, or that the real one lacks, and can choose the wrong order."], "caution": "Some of these results are doubtful; see the notes after them.", "values": {"magnetic_order": "ferromagnetic", "kind_of_order_is_decided_in_this_method": false, "net_moment_μB_per_formula_unit": 2.0, "magnetisation_T": 0.091, "site_moments_μB": {"Rh": 0.17, "Pa": 0.74, "Se2": -0.03}, "spin_polarisation_at_fermi_level_percent": 100, "whole_band_gap_of_the_insulating_spin_eV": 1.2, "with_spin_orbit": {"sizes_of_spin_moments_μB": {"Rh": 0.17, "Pa": 0.65}, "net_spin_moment_μB_per_formula_unit": 1.86}, "without_it_on_the_same_k_points": {"sizes_of_spin_moments_μB": {"Rh": 0.16, "Pa": 0.74}, "net_spin_moment_μB_per_formula_unit": 2.0}, "list_of_orders": [{"order": "parallel spins", "energy_meV_per_magnetic_atom": 0}, {"order": "spins opposed in none of the Pa–Pa pairs at 3.89 Å, none at 4.68 Å, none at 4.97 Å and all at 7.48 Å", "energy_meV_per_magnetic_atom": 2.0}, {"order": "spins opposed in none of the Pa–Pa pairs at 3.89 Å, all at 4.68 Å, none at 4.97 Å and none at 7.48 Å", "energy_meV_per_magnetic_atom": 5.5}, {"order": "spins opposed in none of the Pa–Pa pairs at 3.89 Å, all at 4.68 Å, none at 4.97 Å and all at 7.48 Å", "energy_meV_per_magnetic_atom": 7.9}, {"order": "spins opposed in all of the Pa–Pa pairs at 3.89 Å, half at 4.68 Å, all at 4.97 Å and 1/3 at 7.48 Å", "energy_meV_per_magnetic_atom": 70}]}, "structure": {"cell": {"a": 17.543, "b": 3.891, "c": 7.476, "beta": 92.71}, "sites": [["Li", "2a", 0, 0, 0], ["Li", "4i", 0.32, 0, 0.1093], ["Rh", "2c", 0, 0, 0.5], ["Pa", "4i", 0.3662, 0, 0.5945], ["Se", "4i", 0.1448, 0, 0.1212], ["Se", "4i", 0.2003, 0, 0.6503], ["Se", "4i", 0.4711, 0, 0.2859]], "relaxed_in": "r²SCAN", "starting_structure": "a calculated one from the Alexandria database"}, "ground_state": {"method": "r²SCAN", "program": "dft", "energy_above_hull_meV_per_atom": 41}, "notes_on_the_results": {"notes": ["By their coarse meshes of k-points, the list's energies can be several meV off.", "The magnetic order is undecided, since the lowest states are too close to rank with confidence. One of them has opposed spins and no net moment, and the values are for another.", "This is the lowest state found from 14 collinear starts. The list's distances and energies, per Pa, are from rougher runs with fewer k-points, on the structure relaxed from parallel spins. With the full k-points, and relaxed only where that promised a gain, the best other state lies 3.2 meV per Pa higher. The list leaves out further states, from +7.9 up.", "It is a half-metal, with its gap in the minority spin. r²SCAN puts the filled 5f levels of protactinium too high and the empty ones too low, which can close a gap, and then makes its magnetic order and spin polarisation unreliable."]}}